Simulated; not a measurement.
{"formula": "BiGaAlSe4", "space_group": "P4/nnc", "property": "orbital make-up of the electronic states", "method": {"name": "r²SCAN+rVV10, with Löwdin's projections of the states", "program": "our DFT code", "known_error": "In our tests on 61 crystals, our DFT code and VASP agreed within 0.05 eV on a centre and 1 point on a share nine times in ten, but another choice of orbitals often changes a share by 10 to 60% of itself, and typically moves a centre by 0.1 eV, or by 0.3 for an early metal's d and 0.7 for a metal's p."}, "notes": ["Our DFT code projects the states on free atoms' orbitals, made orthogonal by Löwdin's method, and our own script averages over energy, so counts and shares are approximate.", "A shell's centre is the mean energy of the middle 80% of its filled states, over all its element's atoms, and its marks are the means around their 10% and 90% points. Its count includes its share of the bonds, so a formally empty shell has one too.", "Energies are from the valence-band top, and states are counted down to −17 eV. A shell may have gaps between its marks, so its centre is a mean and needn't be a level. Weight in a distant band can pull a mark far out, and the centre too.", "The shares of the highest filled and the lowest empty state are means over any states that are degenerate with them. Those within 0.3 eV can differ, since a flatter band nearby can outweigh that state.", "The rest of the states lies in shells that aren't named, such as most elements' outer s, or in no orbital, as between the atoms.", "These states are calculated without spin–orbit coupling, which would split Bi 6p and Se 4p.", "The remaining notes are on the crystal's structure and ground state.", "Without spin–orbit coupling, the gap in r²SCAN+rVV10 of a compound of Pb, Bi or Po can be far wider than the real one, as it is in PbTe and Bi₂Te₃.", "With spin–orbit coupling a gap in r²SCAN+rVV10 is usually too narrow, so it needn't be nearer the real one than the gap without."], "caution": "The crystal's structure or ground state is in some doubt; see the notes after the results.", "values": {"filled_shells": {"Bi 6s": {"electrons_per_atom": 2.0, "centre_eV": -9.74, "lower_mark_eV": -12.1, "upper_mark_eV": -4.4}, "Bi 6p": {"electrons_per_atom": 2.5, "centre_eV": -2.31, "lower_mark_eV": null, "upper_mark_eV": -0.4}, "Ga 4s": {"electrons_per_atom": 1.0, "centre_eV": -6.74, "lower_mark_eV": -13.3, "upper_mark_eV": -3.7}, "Ga 4p": {"electrons_per_atom": 1.7, "centre_eV": null, "lower_mark_eV": null, "upper_mark_eV": -1.3}, "Al 3p": {"electrons_per_atom": 1.7, "centre_eV": null, "lower_mark_eV": null, "upper_mark_eV": -1.4}, "Se 4p": {"electrons_per_atom": 4.5, "centre_eV": -2.11, "lower_mark_eV": -4.9, "upper_mark_eV": -0.5}}, "shares_within_0.3_eV_of_the_valence_band_top_percent": {"Se 4p": 74, "Bi 6p": 15, "Bi 6s": 6, "Al 3p": 1, "Ga 4p": 1, "the rest": 2}, "shares_within_0.3_eV_of_the_conduction_band_bottom_percent": {"Bi 6p": 61, "Se 4p": 13, "Ga 4s": 5, "Ga 4p": 4, "Al 3p": 4, "Bi 6s": 2, "the rest": 11}, "shares_of_the_highest_filled_state_percent": {"Se 4p": 93, "Bi 6s": 3, "Bi 6p": 2, "Al 3p": 1, "the rest": 2}, "shares_of_the_lowest_empty_state_percent": {"Ga 4s": 42, "Se 4p": 35, "Bi 6p": 9, "Al 3p": 2, "the rest": 11}}, "structure": {"origin_choice": 2, "cell": {"a": 7.779, "c": 12.482}, "sites": [["Bi", "4e", 0.25, 0.25, 0.1234], ["Ga", "4c", 0.25, 0.75, 0.75], ["Al", "4d", 0.25, 0.75, 0], ["Se", "16k", 0.0768, 0.5889, 0.1245]], "relaxed_in": "r²SCAN+rVV10", "starting_structure": "a calculated one from the Open Quantum Materials Database"}, "ground_state": {"method": "r²SCAN+rVV10", "program": "our DFT code", "energy_above_hull_meV_per_atom": 2, "magnetic_order": "none"}, "notes_on_the_results": {"notes": ["Part of Ga 4p lies far down, among the s bands, which pull its lower mark down to −12.7 eV, and can pull its centre too, which comes out at −5.58 eV, so neither is given as a value.", "Part of Al 3p lies far down, among the s bands, which pull its lower mark down to −12.8 eV, and can pull its centre too, which comes out at −5.90 eV, so neither is given as a value.", "Part of Bi 6p lies far down, among the s bands, which pull its lower mark down to −7.4 eV, so that isn't given as a value.", "The remaining notes are on the crystal's structure and ground state.", "The ground state's band edges weren't searched for again with spin–orbit coupling, so its gap with that may be too wide."]}, "run_times": {"this_property": ["Our DFT code, r²SCAN+rVV10 single point with density of states (28 atoms, 48 k-points, 245-point k-mesh for the density of states): 68 s on 16 vCPUs (AMD EPYC)."]}}